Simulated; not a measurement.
{"formula": "MgZn7Se8", "space_group": "F-43m", "property": "a dopant's or impurity's charge states, levels and formation energy", "of": {"defect": "Cl on Se's site", "site": ["Se", "16e", 0.128, 0.128, 0.128]}, "series": ["Guests on Se's site in MgZn7Se8 (F-43m)", "Cl on Se's site in different crystals"], "results": {"r²SCAN": {"method": {"name": "r²SCAN supercell at one k-point, searched from several starting structures in PBEsol, corrected for its size, and set against HSE06's band edges, with the energies of the states that are stable or nearly so from a larger supercell of 128 atoms", "program": "VASP 6.6.1 for the supercells and the alignment of the band edges, and our DFT code for the host's permittivities, gap in HSE06 and competing phases, with our own scripts for the search, the relaxations and the size correction", "known_error": "As it's run here, 16 levels of single donors were 0.12 eV from measured ones on average, or 39% of their mean depth. It gave no value for 4 more, which may be the harder ones. The tests of the method as it's run here weren't blind: the calculation, and our rules for which values count, were refined after results on those cases had been seen, though nothing was fitted to them. With earlier builds and no larger supercell, a blind test missed our pass mark on 20 donors, whose depths were 0.15 eV from measured ones on average (75% of the mean depth). Formation energies were checked only for 8 interstitial 3d metals in Si, and were 0.43 eV (16%) from measured ones on average, and mostly too low.", "formation_energies": "They are VASP's, all lowered by 0.02 eV, which is our DFT code's difference from it on single points at a charge of +1, each with its own elements. That is because VASP's PAW files here are lighter."}, "values": {"host_band_gap_in_HSE06_eV": 2.5, "stable_charges": [1, 0], "transition_levels": [{"charges": "+1/0", "rests_on": "a hydrogen-like model with r²SCAN's band mass", "above_valence_band_eV": 2.47, "below_conduction_band_eV": 0.02, "kind": "shallow donor"}], "formation_energy_with_fermi_level_at_valence_band_top_eV": {"+1": -0.69, "0": 1.78, "-1": 5.0}, "formation_energy_with_fermi_level_in_mid_gap_eV": 0.56, "growth_for_these_energies": {"favours_the_defect": "most", "chemical_potentials_from_elements_at_0_K_eV": {"Cl": -2.62, "Se": -1.7}, "in_equilibrium_with": ["the phases into which the crystal would decompose, in its place", "elemental Zn", "solid ZnSe from the Materials Project", "solid MgSe from the Materials Project", "solid MgCl₂ from the Materials Project"]}}, "bader_charges": {"method": "Bader's partition of r²SCAN's density in our DFT code, on VASP's structures and spins, in units of e. They are usually much smaller than formal charges.", "by_the_cell's_charge": {"+1": {"guest": -0.77, "atom_that_it_replaces": -1.04, "nearest_neighbours": [{"element": "Mg", "count": 1, "mean_charge": 1.66, "in_the_perfect_crystal": 1.64}, {"element": "Zn", "count": 3, "mean_charge": 0.87, "in_the_perfect_crystal": 0.84}]}}}, "second_code": {"method": "Our DFT code repeated the stable states in r²SCAN as single points on VASP's structures and spins, with its own PAW files and its own energies of the elements. It then searched each for a lower electronic state, with the spin free and the atoms held. The structures, the band edges, any change in a larger supercell and any hydrogen-like estimate are taken from the first calculation, so those aren't checked.", "formation_energy_from_the_elements_in_mid_gap": {"VASP_eV": -0.34, "dft_eV": -0.36, "difference_as_percent": -6.1}, "search_by_charge": {"+1": "It found no state more than 0.05 eV lower."}}}, "HSE06": {"method": {"name": "HSE06 supercell at one k-point, with the atoms relaxed from where r²SCAN left them after a search in PBEsol, and corrected for its size, with r²SCAN's changes of energy in a larger supercell of 128 atoms", "program": "Our DFT code, after the semilocal runs in VASP 6.6.1, with our own scripts for the search, the relaxations and the size correction", "known_error": "As it's run here, 19 levels of single donors were 0.10 eV from measured ones on average, or 32% of their mean depth. It gave no value for 1 more, which may be the harder ones. The tests of the method as it's run here weren't blind: the calculation, and our rules for which values count, were refined after results on those cases had been seen, though nothing was fitted to them. With an earlier build of VASP, no larger supercell and the atoms held, a blind test missed our pass mark on 20 donors, whose depths were 0.13 eV from measured ones on average (59% of the mean depth)."}, "values": {"host_band_gap_eV": 2.5, "stable_charges": [1, 0], "transition_levels": [{"charges": "+1/0", "rests_on": "a hydrogen-like model with r²SCAN's band mass", "above_valence_band_eV": 2.47, "below_conduction_band_eV": 0.02, "kind": "shallow donor"}]}}, "DD-RSH-CAM": {"method": {"name": "DD-RSH-CAM supercell at one k-point, with the atoms relaxed from where r²SCAN left them after a search in PBEsol, and corrected for its size, with r²SCAN's changes of energy in a larger supercell of 128 atoms", "program": "Our DFT code, after the semilocal runs in VASP 6.6.1, with our own scripts for the search, the relaxations and the size correction", "known_error": "As it's run here, 20 levels of single donors were 0.15 eV from measured ones on average, or 50% of their mean depth, and mostly too deep. The tests of the method as it's run here weren't blind: the calculation, and our rules for which values count, were refined after results on those cases had been seen, though nothing was fitted to them. With an earlier build of VASP, no larger supercell and the atoms held, a blind test missed our pass mark on 17 donors, whose depths were 0.19 eV from measured ones on average (79% of the mean depth)."}, "values": {"host_band_gap_eV": 3.2, "stable_charges": [1, 0], "transition_levels": [{"charges": "+1/0", "rests_on": "a hydrogen-like model with r²SCAN's band mass", "above_valence_band_eV": 3.18, "below_conduction_band_eV": 0.02, "kind": "shallow donor"}]}}}, "agreement": "The functionals r²SCAN, HSE06 and DD-RSH-CAM agree that this defect can turn positive (a donor level), and that it is stable at a charge of +1 and 0. A level counts here however deep it is, and needn't dope the crystal. The one level that can be compared is (+1/0): r²SCAN, HSE06 and DD-RSH-CAM make it shallow by the same hydrogen-like model, and differ by under 1% of the gap. These results aren't independent: the hybrids start from r²SCAN's structures and spins, or from each other's, and try no other charge, and r²SCAN takes HSE06's band edges.", "formation_energy_from_the_elements_in_mid_gap": {"about": "The guest comes from its element at 0 K, and any atom that it replaces returns to its own, so no compound limits their chemical potentials. The Fermi level is in the middle of HSE06's gap, and each method has its own lowest charge there. The elements have r²SCAN's structures and magnetic orders in each method, but for weak moments and moves worth under 0.05 eV, and any change that r²SCAN found in a larger supercell is added in each. Unless it's noted otherwise, the r²SCAN and rev-vdW-DF2 values are VASP's, shifted by our DFT code's difference from it on single points in r²SCAN. The HSE06 value comes from the same code and supercells as its levels, with no dispersion forces. The rev-vdW-DF2 value comes from single points in VASP on r²SCAN's structures and spins, at each charge within 0.5 eV of the lowest in r²SCAN. HSE06's and rev-vdW-DF2's formation energies haven't been checked against measurements.", "r²SCAN": {"program": "VASP, shifted towards our DFT code", "charge": 1, "energy_eV": -0.36}, "HSE06": {"program": "our DFT code", "charge": 1, "energy_eV": -0.27, "by_charge_with_fermi_level_at_valence_band_top_eV": {"+1": -1.52}}, "rev-vdW-DF2": {"program": "VASP, shifted towards our DFT code", "charge": 1, "energy_eV": -0.5}, "agreement": {"on_the_sign": "they agree", "spread_eV": 0.23, "spread_as_percent_of_the_mean_size": 61}}, "explaining_quantities": {"about": "These are for the first supercell, and the charges that came out stable, except those whose energy is only an estimate. Each functional relaxes from the last one's structure, and stops once it's predicted to gain under 8 meV more (16 in r²SCAN, after its first step), so distances may be a few hundredths of an Å off its own minimum, or still the last one's. One k-point can split bonds that should be equal, by as much as 6% for a soft centre in a narrow gap, and so a splitting of that size doesn't show a real distortion. A guest's move off its site may be false too. Orbitals are Kohn–Sham ones at the supercell's one k-point, which misses the band edges, and count from that functional's own valence-band top with no correction for the cell's charge, so they aren't transition levels. The nearest atoms needn't all be bonded.", "host_band_edges_on_r²SCAN's_structure_with_the_mean_potentials_aligned": {"r²SCAN": {"valence_band_top_eV": 0.0, "conduction_band_bottom_eV": 1.95}, "HSE06": {"valence_band_top_eV": -0.34, "conduction_band_bottom_eV": 2.16}}, "host_static_permittivity_in_r²SCAN_principal_values": [9.2, 9.2, 9.2], "r²SCAN": {"moments_and_shares": "within VASP's atomic spheres", "nearest_atoms_of_the_replaced_atom_Å": {"Zn": [2.45, 2.45, 2.45], "Mg": [2.52]}, "by_charge": {"+1": {"no_atom_moved_in_this_functional": true, "nearest_atoms_Å": {"Mg": [2.44], "Zn": [2.65, 2.7, 2.72]}, "guest_off_its_site_Å": 0.03, "largest_move_of_a_host_atom_Å": 0.26, "the_cell's_moment_μB": 0, "highest_filled_orbital": {"eV": -0.19, "percent_on_the_guest": 0}, "lowest_empty_orbital": {"eV": 2.68, "percent_on_the_guest": 1}}}}, "HSE06": {"moments_and_shares": "Hirshfeld's and Voronoi's, in our DFT code", "nearest_atoms_of_the_replaced_atom_Å": {"Zn": [2.45, 2.45, 2.45], "Mg": [2.52]}, "by_charge": {"+1": {"no_atom_moved_in_this_functional": true, "nearest_atoms_Å": {"Mg": [2.44], "Zn": [2.65, 2.7, 2.72]}, "guest_off_its_site_Å": 0.03, "largest_move_of_a_host_atom_Å": 0.26, "the_cell's_moment_μB": 0, "highest_filled_orbital": {"eV": -0.21, "percent_on_the_guest": 0}, "lowest_empty_orbital": {"eV": 3.25, "percent_on_the_guest": 2}}}}, "DD-RSH-CAM": {"moments_and_shares": "Hirshfeld's and Voronoi's, in our DFT code", "nearest_atoms_of_the_replaced_atom_Å": {"Zn": [2.45, 2.46, 2.46], "Mg": [2.51]}, "by_charge": {"+1": {"nearest_atoms_Å": {"Mg": [2.42], "Zn": [2.63, 2.68, 2.7]}, "guest_off_its_site_Å": 0.02, "largest_move_of_a_host_atom_Å": 0.24, "the_cell's_moment_μB": 0, "highest_filled_orbital": {"eV": -0.21, "percent_on_the_guest": 0}, "lowest_empty_orbital": {"eV": 3.94, "percent_on_the_guest": 2}}}}}, "structure": {"host": {"relaxed_in": "r²SCAN", "relaxed_by": "our DFT code", "cell": {"a": 11.404}, "sites": [["Mg", "4a", 0, 0, 0], ["Zn", "4b", 0.5, 0.5, 0.5], ["Zn", "24g", 0.0001, 0.25, 0.25], ["Se", "16e", 0.128, 0.128, 0.128], ["Se", "16e", 0.6251, 0.6251, 0.6251]], "starting_structure": "an ordered model of a disordered alloy, made by putting other elements into a structure from the Materials Project or the Crystallography Open Database and relaxing it with the learned potential PET-OMat"}, "defect_in_r²SCAN": {"supercell_vectors_Å": [[0.0, 11.404, 0.0], [-11.404, 0.0, 0.0], [0.0, 0.0, 11.404]], "the_16_nearest_atoms_from_the_guest_by_charge_Å": {"+1": [["Mg", -1.42, -1.41, -1.4], ["Zn", 1.49, 1.5, -1.59], ["Zn", 1.51, -1.63, 1.54], ["Zn", -1.64, 1.53, 1.55], ["Se", 2.76, 2.77, 0.02], ["Se", 2.76, 0.0, 2.78], ["Se", 0.0, 2.77, 2.79], ["Se", 2.8, -0.07, -2.89], ["Se", -0.07, 2.81, -2.89], ["Se", 2.8, -2.91, -0.05], ["Se", -2.92, 2.81, -0.05], ["Se", -0.08, -2.91, 2.83], ["Se", -2.92, -0.07, 2.83], ["Se", -0.03, -2.9, -2.88], ["Se", -2.91, -0.02, -2.88], ["Se", -2.9, -2.9, 0.0]]}}}, "notes": {"on all the methods": ["Charges from +1 to −1 were calculated, in a supercell of 64 atoms whose images lie 11.4 Å apart. There, at one mean-value k-point, away from Γ, VASP relaxed 28 defect structures with PBEsol, and then, with r²SCAN, the best at each charge that the defect held. A relaxation stops, often at its first step in the second functional, once it is predicted to gain under 4 meV more in the first or 8 meV in the second (16 after its first step), and that gain is counted. One that runs out of steps may have up to 50 meV left. The size correction (after Kumagai and Oba) uses a static permittivity of 9.2. Of the structures in PBEsol, 4 began from random distortions on the reported site, at a charge of +1. Where PBEsol left other forms near the best there, the lowest few were relaxed in r²SCAN too. Last, two in PBEsol began from the best structure of a nearby charge. That stage found no clearly lower state that is counted. Since the first supercell's size can decide between close structures, one more of them, at a charge of +1, was relaxed in r²SCAN in a larger one too. No clearly lower state came of that. Each of two sites of Se had its own search through the charges. The numbers here are for the site Se1, on which the defect costs least in r²SCAN, to within 0.05 eV, at a charge of +1.", "At a charge of −1 the extra electrons spread widely from each of the search's usual starting structures that settled in PBEsol, whose conduction band lies too low. So four distorted starting structures were relaxed again at a k-point where that band lies 0.82 eV higher. The lowest structure that kept those electrons localised was relaxed in r²SCAN at the usual k-point, and kept them there too.", "The levels on the other site are only for information, and are from r²SCAN's energies in the first supercell, counted from HSE06's valence-band top. On Se2 it costs 0.22 eV more in mid-gap, and has (+1/0) shallow, about 0.023 eV from the conduction-band bottom by a hydrogen-like model.", "Only the nearest neighbours are listed, so longer bonds may be left out.", "An element's sites are numbered in the order in which the structure lists them.", "Every value leaves out spin–orbit coupling, which in r²SCAN narrows the host's gap by 0.12 eV (6%).", "The host was relaxed with its symmetry kept. On a coarser k-mesh that both codes took, VASP's gap with the supercell's PAW files differs from our DFT code's in HSE06 by −0.019 eV (−0.7%), and in DD-RSH-CAM by −0.023 eV (−0.7%).", "DD-RSH-CAM's share of exact exchange comes from the electronic permittivity in r²SCAN, and wasn't made self-consistent. Fitted to the screening in the random-phase approximation on r²SCAN's bands, its inverse range is 1.22 Å⁻¹.", "The search can still miss a lower structure. In 91 settled defects of a random sample, twelve further random starting structures at each charge that they held lowered the least energy at some Fermi level by over 0.1 eV in 11, in r²SCAN's first supercell. The median of those falls was 0.4 eV (17% of the gap), and the largest 1.9 eV. Counting unstable charges too, 27 of 424 states fell by over 0.1 eV. This record's values include no such further random structures.", "To scale any error here, 0.1 eV is 4% of this crystal's gap in HSE06. The tests and other runs of ours that the methods' notes cite mostly used earlier builds of the programs."], "on r²SCAN": ["Aligned by the mean electrostatic potential, HSE06's valence-band top lies 0.34 eV below r²SCAN's, and its conduction-band bottom 0.20 eV above r²SCAN's, whose gap is 1.95 eV with the supercell's settings. Unless it is said below, a deep level stays put while those edges move, so its depth changes by that edge's shift.", "With r²SCAN, VASP also relaxed the states that are stable or nearly so in a larger supercell, of 128 atoms whose images lie 16.1 Å apart, and corrected them likewise. That changed their energies by +0.02 eV at +1. The results include those changes, while the structures are the first cell's. Any other charge takes the change of the nearest one that was repeated. Counting from the valence-band top, the first cell alone gave (+1/0) shallow, about 0.023 eV from the conduction-band bottom by a hydrogen-like model.", "The level (+1/0) is shallow: no deeper state of its electron was found by a search that began in PBEsol, and a hydrogen-like model with a calculated band mass of 0.14 free-electron masses binds it by roughly 0.023 eV. No negative state was found to be stable in the gap (though the crossing (+1/−1) lies only 0.35 eV inside the conduction band).", "At a charge of +1, it has 1 Mg at 2.44 Å and 3 Zn at 2.65 to 2.72 Å, where Se had 3 Zn at 2.45 Å and 1 Mg at 2.53 Å.", "At a charge of −1 it or the atoms near it can rearrange, but the best such structure that was found misses being stable by 0.73 eV where it comes nearest: it has 2 Zn at 2.40 Å and 1 Mg at 2.50 Å, where Se had 3 Zn at 2.45 Å and 1 Mg at 2.53 Å (of which 1 Zn is now 3.14 Å away), and lies 1.0 Å off the site, and one Zn atom has moved 0.9 Å off its site.", "These energies put the crystal 8 meV per atom above its competing phases of other formulas, which is within the functional's error, so it is taken as level with them, which narrows the chemical potentials' range or fixes them.", "Cl₂ is taken as no richer than at 1000 K and 1 bar, and all else is at 0 K. With the Fermi level less than 0.69 eV above the valence-band top its energy is below zero, so it would form until it had pushed the Fermi level back.", "HSE06 often makes so wide a gap too narrow, by a few tenths of an eV or, in the widest, by over 2 eV, so levels may lie further from one edge or both than is given, and one just inside the true gap may be missed. The edges' error also passes into the formation energies of charged states, and of those with a shallow or localised carrier.", "The chemical potentials rest on energies at 0 K in r²SCAN, by our DFT code, of the elements, the host and any competing phases, each relaxed within its symmetry and searched for lower magnetic states in small cells. Those phases were picked from lists of known and predicted crystals by earlier calculations and learned potentials' estimates, so one may have been missed. Unmeasured cells that seem to be only the host with a little of the guest weren't counted."], "on HSE06": ["Our DFT code then relaxed the perfect cell and three of the defect's structures in HSE06, on the same lattice. The perfect cell's atoms hardly moved. The valence-band top and the gap of 2.50 eV are HSE06's by our DFT code for the crystal's own cell, whose atoms were relaxed likewise, but on a k-mesh and with its symmetry kept. That hardly changed the gap.", "At each structure's end our DFT code searched for a lower electronic state, with the net spin free. The atoms were held in that search, so it can miss a state that is lower only once they have moved. For the states that count it found none more than 0.03 eV lower.", "With r²SCAN, VASP also relaxed the states that are stable or nearly so in a larger supercell, of 128 atoms whose images lie 16.1 Å apart, and corrected them likewise. That changed their energies by +0.02 eV at +1. HSE06 wasn't run in that cell, and its energies at those charges are given the same changes. Any other charge takes the change of the nearest one that was repeated.", "As the Fermi level rises through the gap, the defect's charge goes from +1 to 0. (+1/0) is shallow: no deeper state of its electron was found, and a hydrogen-like model with a calculated band mass of 0.14 free-electron masses binds it by roughly 0.023 eV. No negative state was found to be stable in the gap (though the crossing (+1/−1) lies only 0.43 eV inside the conduction band).", "Counting from the valence-band top, the study from r²SCAN's energies, in the same gap, has (+1/0) shallow, about 0.023 eV from the conduction-band bottom by a hydrogen-like model.", "At a charge of +1, it has 1 Mg at 2.44 Å and 3 Zn at 2.65 to 2.72 Å, where Se had 3 Zn at 2.45 Å and 1 Mg at 2.53 Å.", "In HSE06 some of the charge is in a band at a charge of 0, so that state is left out.", "The defect's own relaxation in HSE06 gained 0.00 eV at +1 and 0.01 eV at −1.", "These further numbers aren't settled. A state at a charge of 0 isn't counted, since some of the charge is in a band. If it is counted, then by HSE06's own states, at +1, 0 and −1, (+1/0) lies 0.54 eV inside the conduction band. The energy of so spread an electron depends on the cell. At its one k-point, the perfect crystal's lowest empty level lies 0.86 eV above the conduction-band bottom, and the electron gains up to 0.09 eV by exchange with itself.", "A shallow level's depth isn't the hybrid's own, since the model takes the mass and permittivity that the study in r²SCAN used. HSE06 often makes so wide a gap too narrow, by a few tenths of an eV or, in the widest, by over 2 eV, so levels may lie further from one edge or both than is given, and one just inside the true gap may be missed."], "on DD-RSH-CAM": ["Our DFT code then relaxed the perfect cell and three of the defect's structures in DD-RSH-CAM, on the same lattice. The perfect cell's atoms moved by up to 0.01 Å, which gained 0.02 eV, and the defect's structures were given the same moves beforehand. The valence-band top and the gap of 3.20 eV are DD-RSH-CAM's by our DFT code for the crystal's own cell, whose atoms were relaxed likewise, but on a k-mesh and with its symmetry kept. That hardly changed the gap. DD-RSH-CAM's share of exact exchange falls from 100% at short range to 16% at long range, which is the inverse of the crystal's electronic permittivity, and is half way between at 0.4 Å.", "At each structure's end our DFT code searched for a lower electronic state, with the net spin free. The atoms were held in that search, so it can miss a state that is lower only once they have moved. For the states that count it found none more than 0.03 eV lower.", "With r²SCAN, VASP also relaxed the states that are stable or nearly so in a larger supercell, of 128 atoms whose images lie 16.1 Å apart, and corrected them likewise. That changed their energies by +0.02 eV at +1. DD-RSH-CAM wasn't run in that cell, and its energies at those charges are given the same changes. Any other charge takes the change of the nearest one that was repeated.", "As the Fermi level rises through the gap, the defect's charge goes from +1 to 0. (+1/0) is shallow: no deeper state of its electron was found, and a hydrogen-like model with a calculated band mass of 0.14 free-electron masses binds it by roughly 0.023 eV. No negative state was found to be stable in the gap (though the crossing (+1/−1) lies only 0.16 eV inside the conduction band).", "Counting from the valence-band top, the study from r²SCAN's energies, in HSE06's gap of 2.5 eV, has (+1/0) shallow, about 0.023 eV from the conduction-band bottom by a hydrogen-like model.", "At a charge of +1, it has 1 Mg at 2.42 Å and 3 Zn at 2.63 to 2.70 Å, where Se had 3 Zn at 2.46 Å and 1 Mg at 2.52 Å.", "At a charge of −1 it can rearrange, but the best such structure that was found misses being stable by 0.35 eV where it comes nearest: it has 2 Zn at 2.40 Å and 1 Mg at 2.50 Å, where Se had 3 Zn at 2.46 Å and 1 Mg at 2.52 Å (of which 1 Zn is now 3.13 Å away), and lies 1.0 Å off the site, and one Zn atom has moved 0.9 Å off its site.", "In DD-RSH-CAM some of the charge is in a band at a charge of 0, so that state is left out.", "The defect's own relaxation in DD-RSH-CAM gained 0.01 eV at +1 and 0.02 eV at −1.", "These further numbers aren't settled. A state at a charge of 0 isn't counted, since some of the charge is in a band. If it is counted, then by DD-RSH-CAM's own states, at +1, 0 and −1, (+1/0) lies 0.34 eV inside the conduction band. The energy of so spread an electron depends on the cell. At its one k-point, the perfect crystal's lowest empty level lies 0.85 eV above the conduction-band bottom, and the electron gains up to 0.26 eV by exchange with itself.", "A shallow level's depth isn't the hybrid's own, since the model takes the mass and permittivity that the study in r²SCAN used."]}, "run_times": ["HSE06 single point, with a search for lower states, in our DFT code (64 atoms): 665 s on 8 vCPUs (Intel Xeon).", "HSE06 relaxation, with a search for lower states, in our DFT code, 4 runs (64 atoms): 282 to 956 s each on 8 vCPUs (AMD EPYC, Intel Xeon).", "HSE06 band edges of the host in our DFT code, 2 runs (16 atoms): 51 to 56 s each on 16 vCPUs (AMD EPYC, Intel Xeon).", "HSE06 relaxation of the host's own cell in our DFT code (16 atoms): 105 s on 8 vCPUs (Intel Xeon).", "DD-RSH-CAM single point, with a search for lower states, in our DFT code (64 atoms): 967 s on 8 vCPUs (Intel Xeon).", "DD-RSH-CAM relaxation, with a search for lower states, in our DFT code, 4 runs (64 atoms): 667 to 2,198 s each on 8 vCPUs (AMD EPYC, Intel Xeon).", "DD-RSH-CAM band edges of the host in our DFT code, 2 runs (16 atoms): 73 to 107 s each on 16 vCPUs (AMD EPYC).", "DD-RSH-CAM relaxation of the host's own cell in our DFT code (16 atoms): 224 s on 8 vCPUs (Intel Xeon).", "HSE06 single point of a reference in our DFT code, 2 runs (2 to 3 atoms): 5 to 19 s each on 8 vCPUs (AMD EPYC).", "r²SCAN single point, with a search for lower states, in our DFT code, 2 runs (64 atoms): 57 to 103 s each on 8 vCPUs (AMD EPYC, Intel Xeon).", "r²SCAN single point of a reference in our DFT code, 2 runs (2 to 3 atoms): 3 to 7 s each on 8 vCPUs (AMD EPYC, Intel Xeon)."]}